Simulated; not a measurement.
{"formula": "Ca3Fe4V6O24", "space_group": "P-1", "property": "electric field gradients and quadrupole couplings", "method": {"name": "r²SCAN+U (U = 2.5 eV on Fe and 1 eV on V)", "program": "dft", "known_error": "In our tests on 74 crystals, none a known magnet or with a U, 83 quadrupole couplings lay typically 10% from the measured ones, but small ones can be far off, and in four salts with nearly degenerate d orbitals Fe's Mössbauer splittings were mostly 1.6 to 3 times too large."}, "notes": ["The gradients are for atoms at rest. Vzz is the tensor's principal value of largest size. A coupling is the size of eQVzz/h, for the isotope's tabulated quadrupole moment Q (Stone, IAEA, INDC(NDS)-0833, 2021). A site's number counts its element's sites in the structure's order.", "The gradients are those of the magnetic state, whose order, uneven filling of the orbitals or slight distortion can give a site a gradient or an asymmetry that the structure's symmetry forbids. Where it makes a site's atoms differ, the largest is given. An NQR line leaves out the hyperfine field of that order, which would split it.", "The remaining notes are on the crystal's structure and ground state.", "In our tests on oxides, the gap in r²SCAN with a U missed measured ones by 0.5 eV on average, and was about as often too wide as too narrow.", "r²SCAN+U can choose the wrong magnetic order, or give one to a crystal that really has none."], "caution": "Some of these results are doubtful; see the notes after them.", "structure": {"cell": {"a": 6.768, "b": 8.535, "c": 9.957, "alpha": 106.28, "beta": 105.99, "gamma": 104.67}, "sites": [["Ca", "1a", 0, 0, 0], ["Ca", "2i", 0.2992, 0.8145, 0.2971], ["Fe", "2i", 0.0462, 0.7063, 0.5257], ["Fe", "2i", 0.3743, 0.4568, 0.1028], ["V", "2i", 0.1141, 0.5948, 0.8349], ["V", "2i", 0.2052, 0.1592, 0.7584], ["V", "2i", 0.394, 0.249, 0.3659], ["O", "2i", 0.0073, 0.2099, 0.6448], ["O", "2i", 0.0752, 0.552, 0.6445], ["O", "2i", 0.1247, 0.5196, 0.1506], ["O", "2i", 0.1647, 0.8014, 0.923], ["O", "2i", 0.1765, 0.9486, 0.6834], ["O", "2i", 0.2028, 0.217, 0.9397], ["O", "2i", 0.2433, 0.313, 0.466], ["O", "2i", 0.2384, 0.0412, 0.2419], ["O", "2i", 0.3348, 0.5398, 0.9254], ["O", "2i", 0.3621, 0.7571, 0.519], ["O", "2i", 0.4311, 0.368, 0.2579], ["O", "2i", 0.4536, 0.2839, 0.7687]], "relaxed_in": "r²SCAN+U (U = 2.5 eV on Fe and 1 eV on V)", "starting_structure": "a calculated one from the Materials Project"}, "values": {"sites": {"Ca1": {"Vzz_1e21_V_per_m2": -2.9, "asymmetry": 0.78, "isotope": "43Ca", "quadrupole_coupling_size_MHz": 2.87, "highest_NQR_line_MHz": 0.574}, "Ca2": {"Vzz_1e21_V_per_m2": 5.64, "asymmetry": 0.75, "isotope": "43Ca", "quadrupole_coupling_size_MHz": 5.56, "highest_NQR_line_MHz": 1.12}, "Fe1": {"Vzz_1e21_V_per_m2": 3.23, "asymmetry": 0.45}, "Fe2": {"Vzz_1e21_V_per_m2": -3.63, "asymmetry": 0.55}, "V1": {"Vzz_1e21_V_per_m2": 1.25, "asymmetry": 0.72, "Vzz_axis": "at 65° to its shortest bond (to O)", "isotope": "51V", "quadrupole_coupling_size_MHz": 1.57, "highest_NQR_line_MHz": 0.317}, "V2": {"Vzz_1e21_V_per_m2": 2.08, "asymmetry": 0.69, "Vzz_axis": "towards a neighbouring O", "isotope": "51V", "quadrupole_coupling_size_MHz": 2.61, "highest_NQR_line_MHz": 0.532}, "V3": {"Vzz_1e21_V_per_m2": 2.59, "asymmetry": 0.24, "Vzz_axis": "towards a neighbouring O", "isotope": "51V", "quadrupole_coupling_size_MHz": 3.25, "highest_NQR_line_MHz": 0.693}, "O1": {"Vzz_1e21_V_per_m2": 4.21, "asymmetry": 0.37, "isotope": "17O", "quadrupole_coupling_size_MHz": 2.61, "highest_NQR_line_MHz": 0.762}, "O2": {"Vzz_1e21_V_per_m2": -3.61, "asymmetry": 0.45, "isotope": "17O", "quadrupole_coupling_size_MHz": 2.24, "highest_NQR_line_MHz": 0.646}, "O3": {"Vzz_1e21_V_per_m2": 3.48, "asymmetry": 0.45, "isotope": "17O", "quadrupole_coupling_size_MHz": 2.15, "highest_NQR_line_MHz": 0.623}, "O4": {"Vzz_1e21_V_per_m2": -0.73, "asymmetry": 0.86, "isotope": "17O", "quadrupole_coupling_size_MHz": 0.454, "highest_NQR_line_MHz": 0.123}, "O5": {"Vzz_1e21_V_per_m2": 3.78, "asymmetry": 0.03, "isotope": "17O", "quadrupole_coupling_size_MHz": 2.34, "highest_NQR_line_MHz": 0.702}, "O6": {"Vzz_1e21_V_per_m2": 3.84, "asymmetry": 0.41, "isotope": "17O", "quadrupole_coupling_size_MHz": 2.38, "highest_NQR_line_MHz": 0.691}, "O7": {"Vzz_1e21_V_per_m2": 3.93, "asymmetry": 0.16, "isotope": "17O", "quadrupole_coupling_size_MHz": 2.43, "highest_NQR_line_MHz": 0.726}, "O8": {"Vzz_1e21_V_per_m2": 2.02, "asymmetry": 0.33, "isotope": "17O", "quadrupole_coupling_size_MHz": 1.25, "highest_NQR_line_MHz": 0.367}, "O9": {"Vzz_1e21_V_per_m2": -5.57, "asymmetry": 0.36, "isotope": "17O", "quadrupole_coupling_size_MHz": 3.44, "highest_NQR_line_MHz": 1.01}, "O10": {"Vzz_1e21_V_per_m2": 3.54, "asymmetry": 0.68, "isotope": "17O", "quadrupole_coupling_size_MHz": 2.19, "highest_NQR_line_MHz": 0.61}, "O11": {"Vzz_1e21_V_per_m2": 4.05, "asymmetry": 0.35, "isotope": "17O", "quadrupole_coupling_size_MHz": 2.51, "highest_NQR_line_MHz": 0.736}, "O12": {"Vzz_1e21_V_per_m2": 3.89, "asymmetry": 0.31, "isotope": "17O", "quadrupole_coupling_size_MHz": 2.41, "highest_NQR_line_MHz": 0.71}}}, "ground_state": {"method": "r²SCAN+U", "program": "dft", "energy_above_hull_meV_per_atom": 14, "magnetic_order": "antiferromagnetic"}, "notes_on_the_results": {"notes": ["By Löwdin's projections, V1's d orbitals hold 3.22 electrons, and dxy + dx²−y² − (dxz + dyz)/2 − dz² is +0.04, with z along the axis of Vzz; V2's d orbitals hold 3.22 electrons, and dxy + dx²−y² − (dxz + dyz)/2 − dz² is +0.04, with z along the axis of Vzz; V3's d orbitals hold 3.24 electrons, and dxy + dx²−y² − (dxz + dyz)/2 − dz² is +0.02, with z along the axis of Vzz. These counts move charge from anions to cations, so they compare only between sites with like neighbours, and to about 0.03 electron. A positive imbalance makes Vzz more positive, but uneven p orbitals, which aren't counted, often outweigh it.", "Where the asymmetry is near 1, Vzz's sign and axis say little."]}, "run_times": {"this_property": ["r²SCAN+U single point with electric field gradients (37 atoms, 96 k-points, spin-polarised): 2.8 min on 16 vCPUs (AMD EPYC).", "r²SCAN+U single point (37 atoms, 96 k-points, spin-polarised): 4.0 min on 16 vCPUs (AMD EPYC).", "Together these used 1.8 vCPU-hours."]}}